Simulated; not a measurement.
{"formula": "S2I2O11", "space_group": "Pna2_1", "property": "effective masses", "method": {"name": "r²SCAN+rVV10 without spin–orbit coupling or phonons, as the bare bands' conductivity masses, averaged over each edge's carriers at 300 K", "program": "The DFT code and BoltzTraP2 26.3.1", "known_error": "We have no test on bands as narrow as its holes', whose masses depend strongly on the functional, and whose real carriers often hop as small polarons, while in our tests the electrons' masses of 12 semiconductors were 8% off HSE06's."}, "notes": ["A carrier's mass is the harmonic mean over directions.", "The distance to the next band is the least at one k-point, among the states within 0.1 eV of the edge.", "Spin–orbit coupling on its heavy atoms can change the masses markedly.", "Coordinates of k are in the reciprocal axes of the conventional cell.", "The remaining notes are on the crystal's structure and ground state.", "A real form can lie above another if it is made at high pressure or temperature. DFT can also misrank two forms, as r²SCAN puts rutile above anatase, and hcp Co above bcc.", "The gap in r²SCAN+rVV10 is typically 20 to 30% too narrow, by our tests.", "With spin–orbit coupling a gap in r²SCAN+rVV10 is usually too narrow, so it needn't be nearer the real one than the gap without."], "caution": "Some of these results are doubtful; see the notes after them.", "values": {"electron_mass_mₑ": 2.7, "electron_masses_by_direction_mₑ": {"along c": 1.8, "along b": 1.9, "along a": 25}, "electron_density_of_states_mass_mₑ": 3.8, "effective_density_of_conduction_states_at_300_K_per_cm3": 1.9e+20, "conduction_bottom_at": "zone-boundary point k = (0, 0.5, 0.5)", "distance_to_the_next_conduction_band_eV": 0.0, "hole_mass_mₑ": 10, "hole_masses_by_direction_mₑ": {"along b": 6.7, "along a": 10, "along c": 22}, "hole_density_of_states_mass_mₑ": 9.7, "effective_density_of_valence_states_at_300_K_per_cm3": 7.6e+20, "valence_top_at": "near k = (0, 0.43, 0)", "distance_to_the_next_valence_band_eV": 0.0}, "structure": {"cell": {"a": 18.179, "b": 4.514, "c": 10.441}, "sites": [["S", "4a", 0.0981, 0.0293, 0], ["S", "4a", 0.153, 0.0141, 0.2526], ["I", "4a", 0.0474, 0.7747, 0.6901], ["I", "4a", 0.1985, 0.6884, 0.5638], ["O", "4a", 0.0458, 0.1637, 0.6893], ["O", "4a", 0.0497, 0.2613, 0.0537], ["O", "4a", 0.0584, 0.8084, 0.9271], ["O", "4a", 0.0901, 0.1512, 0.3102], ["O", "4a", 0.0915, 0.7134, 0.5231], ["O", "4a", 0.1241, 0.8353, 0.1245], ["O", "4a", 0.154, 0.7239, 0.7314], ["O", "4a", 0.1624, 0.1553, 0.9424], ["O", "4a", 0.1889, 0.7802, 0.3227], ["O", "4a", 0.2047, 0.2366, 0.2009], ["O", "4a", 0.2059, 0.302, 0.5493]], "relaxed_in": "r²SCAN+rVV10", "starting_structure": "a calculated one from the Materials Project"}, "ground_state": {"method": "r²SCAN+rVV10", "program": "dft", "energy_above_hull_meV_per_atom": 8, "magnetic_order": "none"}, "notes_on_the_results": {"notes": ["Two bands meet at the conduction bottom, to within 5 meV.", "HSE06 puts the valence top at zone-boundary point k = (0.5, 0.5, 0), so the holes' masses may differ from these.", "The remaining notes are on the crystal's structure and ground state.", "The crystal lies 8 meV per atom above another structure of this formula, one from the Materials Project in space group P2_1/c, whose strongest bonds, judged by their lengths, form chains.", "The ground state's band edges weren't searched for again with spin–orbit coupling, so its gap with that may be too wide."]}, "run_times": {"this_property": ["r²SCAN+rVV10 single point with band energies, 6 runs (60 atoms, 12 k-points): from 13 s (bands at 1 k-point) to 5.7 min (bands at 320 k-points) on 16 vCPUs (AMD EPYC), summing to 16 min.", "BoltzTraP2, band interpolation and Boltzmann transport (60 atoms, 16 bands, 259 irreducible k-points): 5 s on 4 vCPUs (AMD EPYC).", "Together these used 4.4 vCPU-hours."]}}